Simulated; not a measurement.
{"formula": "VO2F", "space_group": "Pbcm", "property": "electric field gradients and quadrupole couplings", "method": {"name": "r²SCAN+rVV10", "program": "dft", "known_error": "In our tests on 74 crystals, 83 quadrupole couplings of various elements lay typically 10% from the measured ones, and within 25% four times in five, though small ones can be far off."}, "notes": ["The gradients are for atoms at rest. Vzz is the tensor's principal value of largest size. A coupling is the size of eQVzz/h, for the isotope's tabulated quadrupole moment Q (Stone, IAEA, INDC(NDS)-0833, 2021). A site's number counts its element's sites in the structure's order.", "The remaining notes are on the crystal's structure and ground state.", "In our tests on thirteen oxides of pentavalent V, the gap in r²SCAN was from 13% narrower than the measured one to 30% wider, and more often wider."], "caution": "Some of these results are doubtful; see the notes after them.", "values": {"sites": {"V": {"Vzz_1e21_V_per_m2": -3.57, "asymmetry": 0.99, "isotope": "51V", "quadrupole_coupling_size_MHz": 4.49, "highest_NQR_line_MHz": 0.86}, "O1": {"Vzz_1e21_V_per_m2": 4.05, "asymmetry": 0.82, "isotope": "17O", "quadrupole_coupling_size_MHz": 2.5, "highest_NQR_line_MHz": 0.683}, "O2": {"Vzz_1e21_V_per_m2": -0.7, "asymmetry": 0.16, "isotope": "17O", "quadrupole_coupling_size_MHz": 0.431, "highest_NQR_line_MHz": 0.129}, "F": {"Vzz_1e21_V_per_m2": 7.85, "asymmetry": 0.49}}}, "structure": {"cell": {"a": 6.943, "b": 5.469, "c": 5.892}, "sites": [["V", "4d", 0.2293, 0.0906, 0.25], ["O", "4c", 0.2892, 0.25, 0], ["O", "4d", 0.0086, 0.0244, 0.25], ["F", "4d", 0.3527, 0.8144, 0.25]], "relaxed_in": "r²SCAN+rVV10", "starting_structure": "a calculated one from the Alexandria database"}, "ground_state": {"method": "r²SCAN+rVV10", "program": "dft", "energy_above_hull_meV_per_atom": 44, "magnetic_order": "none"}, "notes_on_the_results": {"notes": ["By Löwdin's projections, V's d orbitals hold 3.19 electrons, and dxy + dx²−y² − (dxz + dyz)/2 − dz² is −0.34, with z along the axis of Vzz. These counts move charge from anions to cations, so they compare only between sites with like neighbours, and to about 0.03 electron. A positive imbalance makes Vzz more positive, but uneven p orbitals, which aren't counted, often outweigh it.", "Where the asymmetry is near 1, Vzz's sign and axis say little.", "The remaining notes are on the crystal's structure and ground state.", "The crystal's relaxation began in space group P2_1/c with 16 atoms in the primitive cell, and ended within 0.03 Å of the higher symmetry of space group Pbcm.", "Another structure of this formula, one from the Materials Project in space group Cc, lies 43 meV per atom below the crystal."]}, "run_times": {"this_property": ["r²SCAN+rVV10 single point with electric field gradients (16 atoms, 160 k-points): 30 s on 4 vCPUs (Intel Xeon).", "r²SCAN+rVV10 single point (16 atoms, 160 k-points): 30 s on 4 vCPUs (Intel Xeon).", "Together these used 4.0 vCPU-minutes."]}}